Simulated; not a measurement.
{"formula": "C17H17O5P", "space_group": "P2_1", "property": "effective masses", "method": {"name": "r²SCAN+rVV10 without spin–orbit coupling or phonons, as the bare bands' conductivity masses, averaged over each edge's carriers at 300 K", "program": "The DFT code and BoltzTraP2 26.3.1"}, "notes": ["A carrier's mass is the harmonic mean over directions.", "The distance to the next band is the least at one k-point, among the states within 0.1 eV of the edge.", "A density-of-states mass gives the effective density of states at 300 K, and can lie under the conductivity mass where a band isn't parabolic.", "Values are capped at 50 mₑ. A heavier mass is only rough, and the interpolation's noise can make it far too light.", "Coordinates of k are in the reciprocal axes of the conventional cell.", "The remaining notes are on the crystal's structure and ground state.", "In a crystal of molecules, the gap in r²SCAN+rVV10 was typically 35 to 45% narrower than by G₀W₀ in our tests."], "structure": {"cell": {"a": 10.508, "b": 7.091, "c": 10.513, "beta": 104.83}, "sites": [["C", "2a", -0.0013, 0, 0.1122], ["C", "2a", 0.0893, 0.4295, 0.2957], ["C", "2a", 0.2426, 0.234, 0.8383], ["C", "2a", 0.2674, 0.0178, 0.4404], ["C", "2a", 0.2665, 0.0518, 0.5701], ["C", "2a", 0.2988, 0.7681, 0.0264], ["C", "2a", 0.3022, 0.2576, 0.9821], ["C", "2a", 0.322, 0.7712, 0.902], ["C", "2a", 0.3322, 0.1409, 0.375], ["C", "2a", 0.3343, 0.2075, 0.6367], ["C", "2a", 0.3419, 0.2371, 0.7754], ["C", "2a", 0.3977, 0.2979, 0.4401], ["C", "2a", 0.4007, 0.3296, 0.5709], ["C", "2a", 0.4026, 0.7598, 0.1407], ["C", "2a", 0.4471, 0.2674, 0.9987], ["C", "2a", 0.4514, 0.7712, 0.8886], ["C", "2a", 0.4701, 0.2602, 0.8736], ["H", "2a", 0.0604, 0.5194, 0.9882], ["H", "2a", 0.0443, 0.5762, 0.8186], ["H", "2a", 0.0723, 0.709, 0.5241], ["H", "2a", 0.0752, 0.2955, 0.3402], ["H", "2a", 0.0983, 0.0504, 0.1208], ["H", "2a", 0.1012, 0.5277, 0.6061], ["H", "2a", 0.1402, 0.5265, 0.3726], ["H", "2a", 0.1441, 0.4105, 0.2217], ["H", "2a", 0.1984, 0.7693, 0.0355], ["H", "2a", 0.2155, 0.8958, 0.3904], ["H", "2a", 0.2169, 0.9543, 0.6207], ["H", "2a", 0.2403, 0.7717, 0.8148], ["H", "2a", 0.3296, 0.1178, 0.2725], ["H", "2a", 0.3825, 0.7506, 0.2366], ["H", "2a", 0.4468, 0.3962, 0.3893], ["H", "2a", 0.4506, 0.4524, 0.6213], ["H", "2a", 0.4706, 0.7724, 0.792], ["P", "2a", 0.0723, 0.2145, 0.7632], ["O", "2a", -0.0053, 0.2998, 0.8603], ["O", "2a", 0.0335, 0.2998, 0.6299], ["O", "2a", 0.0416, -0.0014, 0.7686], ["O", "2a", 0.1329, 0.656, 0.6017], ["O", "2a", 0.2458, 0.2683, 0.0695]], "relaxed_in": "r²SCAN+rVV10", "starting_structure": "a measured one from the Crystallography Open Database"}, "values": {"electron_mass_mₑ": 43, "electron_masses_by_direction_mₑ": {"at 5° from c": 22, "along b": "over 50", "at 5° from the normal to the bc plane": "over 50"}, "electron_density_of_states_mass_mₑ": 19, "effective_density_of_conduction_states_at_300_K_per_cm3": 2e+21, "conduction_bottom_at": "near k = (0.5, 0.24, −0.5)", "distance_to_the_next_conduction_band_eV": 0.0, "hole_mass_mₑ": 5.9, "hole_masses_by_direction_mₑ": {"along b": 2.5, "at 11° from [101]": 11, "at 11° from [10−1]": "over 50"}, "hole_density_of_states_mass_mₑ": 5.2, "effective_density_of_valence_states_at_300_K_per_cm3": 3e+20, "valence_top_at": "zone-boundary point k = (0.5, 0, 0)", "distance_to_the_next_valence_band_eV": 0.25}, "ground_state": {"method": "r²SCAN+rVV10", "program": "dft", "energy_above_hull_meV_per_atom": 202, "magnetic_order": "none"}, "notes_on_the_results": {"notes": ["Electrons, whose edge lies at a point near k = (0.5, 0.24, −0.5): 21.7 mₑ at 5° from c, 51 along b and 240 at 5° from the normal to the bc plane, with a harmonic mean of 43.0. Their density-of-states mass, with all bands and valleys, is 18.8 mₑ. At the edge's own wavevector, the next band lies 0.03 eV higher. Among the states within 0.1 eV of the edge, that vertical distance falls to zero.", "Holes, whose edge lies at the zone-boundary point k = (0.5, 0, 0): 2.49 mₑ along b, 11.1 at 11° from [101] and 65 at 11° from [10−1], with a harmonic mean of 5.91. Their density-of-states mass, with all bands and valleys, is 5.23 mₑ. At the edge's own wavevector, the next band lies 0.41 eV lower. Among the states within 0.1 eV of the edge, that vertical distance falls to about 0.25 eV.", "The remaining notes are on the crystal's structure and ground state.", "Its volume ends 8% smaller than in the measured structure from which it began. The calculation leaves out thermal and zero-point expansion."], "on_the_method": {"known_error": "We have no test on crystals of molecules or on bands as narrow as its electrons' and holes', whose masses depend strongly on the functional, and whose real carriers often hop as small polarons."}}, "run_times": {"this_property": ["r²SCAN+rVV10 single point with band energies, 5 runs (80 atoms, 18 k-points): from 57 s (bands at 28 k-points) to 5.2 min (bands at 320 k-points) on 16 vCPUs (Intel Xeon), summing to 16 min.", "BoltzTraP2, band interpolation and Boltzmann transport (80 atoms, 5 bands, 251 irreducible k-points): 3 s on 4 vCPUs (AMD EPYC).", "Together these used 4.3 vCPU-hours."]}}